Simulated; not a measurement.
{"formula": "SrTa2O6", "space_group": "Pnma", "property": "the gap and the moments in HISS, a hybrid with two range separations", "method": {"name": "a middle-range hybrid, starting from the crystal as relaxed in r²SCAN", "program": "dft", "run_in": "HISS", "in_general": "HISS has exact exchange only at middle range (Lucero et al., 2012). Spin–orbit coupling and zero-point motion are left out. Allowing for those, in our tests it usually beat HSE06 in main-group semiconductors above 1.5 eV (tetrahedral ones mostly within 0.3), copper and silver halides, and wide-gap ionic crystals, though there it stays too narrow. Narrower gaps were too wide, and transition-metal oxides' by up to 3 eV. The DFT code gives the levels and the moments, and our own scripts find the band edges among them.", "caveats": ["The authors of HISS fitted its three parameters partly to the band gaps of a small set of solids, and this crystal may have been among them."]}, "notes": ["The DFT code calculated the crystal as relaxed in r²SCAN, with no atom moved, in HISS, which has exact exchange only at middle range, on PBE: at most 36%, where two electrons are 0.8 Å apart, and none where they meet or are far apart."], "structure": {"cell": {"a": 11.044, "b": 7.638, "c": 5.625}, "sites": [["Sr", "4c", 0.0394, 0.25, 0.0378], ["Ta", "8d", 0.1426, 0.5043, 0.5354], ["O", "4c", 0.1461, 0.25, 0.4695], ["O", "4c", 0.3702, 0.25, 0.1384], ["O", "8d", 0.0242, 0.5337, 0.2819], ["O", "8d", 0.2134, 0.0489, 0.859]], "relaxed_in": "r²SCAN", "starting_structure": "a measured one from the Crystallography Open Database"}, "values": {"band_gap_by_HISS_in_eV": 5.66, "excess_of_the_least_direct_gap_over_the_band_gap_by_HISS_in_eV": 0}, "notes_on_the_results": {"notes": ["Band gap (HISS): 5.66 eV, direct, at Γ. r²SCAN's own gap is 3.83 eV, and direct."]}, "run_times": {"this_calculation": ["HISS single point with band energies (36 atoms, 18 k-points, bands at 6 k-points): 6.4 min on 16 vCPUs (Intel Xeon)."]}}